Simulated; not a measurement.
{"material": "Re(0001) on SiO₂(110) (rutile structure)", "family": "metal films on oxides and halides", "design": {"metal": "Re(0001)", "substrate": "r-SiO2(110)"}, "interface": "Re(0001) on SiO₂(110) (rutile structure)", "metal_structure": "hcp", "model": "A clean film on a clean face, at 0 K. It is strained to a common cell with at least six of its atoms to a layer, and never to a smaller one or a multiple of that, even where the two lattices match, so it usually meets the face at many different sites. The work of adhesion is the work to part them, or twice the metal's surface energy if that is less. The contact angle follows from it by the Young–Dupré equation.", "method": "r²SCAN+rVV10 with PAW at 450 eV, in the DFT code. The learned potential PET-MAD searched for the face's reconstruction and the film's placing, and DFT relaxed the lowest that it found, with the ceramic's lower half held and the film's outer layers rigid. There is no dipole correction. The ceramic's surface energy is the mean for slabs of six and of seven layers, which give 1.68 and 1.69 J/m², by r²SCAN+rVV10, with its own PAW datasets and a smooth cutoff centred on 540 eV. Those two had every atom free, 0.05 eV of smearing and a dipole correction. Each material's crystal, the ceramic's surface energy, the metal's and an insulator's band edges were calculated once beforehand, and aren't among this design's timed runs. The crystals and edges are from the DFT code, and a surface energy whose method isn't given above is from the DFT code.", "check_against_measurements": {"summary": "The work of adhesion was compared with published wetting, mostly read at second hand (Harding 1970, Ogino 1973, Li 1992, Gladkikh 2015, and others). Nearly all is of liquid drops, whose works were divided by 0.78, the median ratio of the liquids' measured tensions to the calculated surface energies. On 46 pairs, changes were 0.73 J/m² off, against 0.84 for predicting none, but changes of substrate alone were no better than predicting none, and Fe, Co and Ni on silica came out about 1 J/m² too low. So the least change is supported only for a change of metal. A single contact angle, fitted to all pairs, does better, at 0.60. Pairs that reacted in the laboratory were left out, though some are allowed here, such as Ti on MgO. The angle was not scored, and the height and the barrier are unchecked. Three pairs that were found later, on Y₂O₃ and BaTiO₃, were missed by 0.4 to 0.6 J/m², and leave those figures nearly as they are. Only 16 of the listed crystals were compared, so the rest are unchecked, as are films of Sb, Bi and compounds.", "properties": {"work of adhesion": {"bar": "missed, with an error in a change of 0.73 J/m² where at most 0.45 was allowed, and 73% of signs right where 80% were needed", "least_change_taken_as_resolved": "0.8 J/m²"}}, "failed": {"a work of adhesion's change between two substrates": "an error in a change of 0.68 J/m², against a bar of 0.45 and 0.60 for predicting no change"}}, "caution": "Some of these results are doubtful; see the notes after them.", "work_of_adhesion_J_per_m2": 1.3, "work_to_part_J_per_m2": 1.3, "work_to_part_before_sides_relax_J_per_m2": 2.03, "work_to_part_by_PET_MAD_J_per_m2": 0.83, "given_back_as_sides_relax_J_per_m2": {"film": 0.07, "ceramic": 0.67}, "contact_angle_degrees": 126, "metal_surface_energy_J_per_m2": 3.21, "ceramic_surface_energy_mean_of_both_faces_J_per_m2": 1.68, "first_layer_above_highest_ceramic_atom_angstrom": 2.02, "first_layer_to_nearest_ceramic_atom": {"Re–O": {"least_angstrom": 2.13, "mean_angstrom": 2.63, "film_atoms": 12, "film_atoms_near_the_least": 5, "near_means_within_angstrom": 0.35}, "Re–Si": {"least_angstrom": 3.3, "mean_angstrom": 3.41, "film_atoms": 12, "film_atoms_near_the_least": 12, "near_means_within_angstrom": 0.35}}, "in_the_top_angstrom_of_a_cell_of_the_bare_face": "1 O and 1 Si", "area_angstrom2": 78.8, "film_principal_strains": [0.0658, -0.0613], "angle_as_laid_between_film_shortest_in_plane_bond_and_face_shortest_repeat_degrees": 9.7, "k_mesh": [3, 3, 1], "electron_barrier_with_HSE06_edges_eV": 3.5, "ceramic_HSE06_gap_on_its_mesh_eV": 7.74, "barrier_range_over_the_middle_atoms_eV": 2.49, "barrier_definition": "The bulk's HSE06 conduction edge, lined up on the electrostatic potential at the slab's middle atoms, less the slab's r²SCAN+rVV10 Fermi level. The range is the span of those atoms' line-ups. That span is between single sites of a thin, relaxed slab, and isn't the mean's error. In 173 test designs the innermost atoms alone moved the mean by at most about 0.25 eV.", "bulk_HSE06_and_r2SCAN_edges_seconds_on_16_CPUs": 4, "crystals": ["SiO₂ is indexed in P42/mnm, with a = 4.175 Å, c = 2.668 Å, as DFT relaxed it. It started from the Crystallography Open Database's entry 9005796, which PET-MAD relaxed first."], "structure_relaxed_by_PET_MAD": {"cell_angstrom": [[-5.905, -5.336, 0.0], [5.905, -8.004, 0.0], [0.0, 0.0, 28.113]], "elements": ["O", "O", "O", "O", "O", "Si", "Si", "Si", "Si", "Si", "O", "O", "O", "O", "O", "O", "O", "O", "O", "O", "Si", "Si", "Si", "Si", "Si", "O", "O", "O", "O", "O", "O", "O", "O", "O", "O", "Si", "Si", "Si", "Si", "Si", "O", "O", "O", "O", "O", "O", "O", "O", "O", "O", "Si", "Si", "Si", "Si", "Si", "O", "O", "O", "O", "O", "O", "O", "O", "O", "O", "Si", "Si", "Si", "Si", "Si", "O", "O", "O", "O", "O", "O", "O", "O", "O", "O", "Si", "Si", "Si", "Si", "Si", "O", "O", "O", "O", "O", "Re", "Re", "Re", "Re", "Re", "Re", "Re", "Re", "Re", "Re", "Re", "Re", "Re", "Re", "Re", "Re", "Re", "Re", "Re", "Re", "Re", "Re", "Re", "Re", "Re", "Re", "Re", "Re", "Re", "Re", "Re", "Re", "Re", "Re", "Re", "Re", "Re", "Re", "Re", "Re", "Re", "Re", "Re", "Re", "Re", "Re", "Re", "Re"], "positions_angstrom": [[2.952, -5.339, 5.5], [-2.952, -8.007, 5.5], [-2.952, -5.339, 5.5], [-2.952, -2.671, 5.5], [2.952, -8.007, 5.5], [2.953, -4.005, 6.499], [-2.952, -6.673, 6.499], [-2.952, -4.005, 6.499], [2.953, -9.341, 6.499], [2.953, -6.673, 6.499], [1.089, -4.004, 6.539], [-4.816, -6.672, 6.539], [1.089, -12.008, 6.539], [1.089, -9.34, 6.539], [1.089, -6.672, 6.539], [-1.088, -9.34, 6.538], [-1.088, -6.672, 6.538], [-1.088, -4.004, 6.538], [-1.088, -1.336, 6.538], [4.817, -6.672, 6.538], [0.0, -10.674, 6.781], [0.0, -8.006, 6.781], [0.0, -5.338, 6.781], [0.0, -2.67, 6.781], [0.0, -0.002, 6.781], [2.953, -5.337, 7.809], [-2.952, -8.004, 7.809], [-2.952, -5.337, 7.809], [-2.952, -2.669, 7.809], [2.953, -8.004, 7.809], [-0.0, -10.672, 8.478], [-0.0, -8.004, 8.478], [-0.0, -5.336, 8.478], [-0.0, -2.668, 8.478], [-0.0, -0.001, 8.478], [-0.0, -9.338, 9.617], [-0.0, -6.67, 9.617], [-0.0, -4.002, 9.617], [-0.0, -1.334, 9.617], [0.0, -12.006, 9.617], [-1.806, -9.338, 9.617], [-1.806, -6.67, 9.617], [-1.806, -4.002, 9.617], [4.099, -9.338, 9.617], [4.099, -6.67, 9.617], [1.806, -4.002, 9.617], [-4.099, -6.67, 9.617], [-4.099, -4.002, 9.617], [1.806, -9.338, 9.617], [1.806, -6.67, 9.617], [2.952, -5.336, 9.617], [-2.952, -8.004, 9.617], [-2.952, -5.336, 9.617], [-2.952, -2.668, 9.617], [2.952, -8.004, 9.617], [-0.001, -10.672, 10.794], [0.002, -8.011, 10.787], [-0.0, -5.34, 10.778], [-0.002, -2.664, 10.779], [-0.004, 0.006, 10.787], [2.955, -5.337, 11.483], [-2.95, -8.005, 11.479], [-2.954, -5.334, 11.481], [-2.955, -2.667, 11.487], [2.952, -8.004, 11.484], [2.927, -3.994, 12.686], [-2.953, -6.669, 12.676], [-2.927, -4.01, 12.689], [2.963, -9.34, 12.69], [2.941, -6.665, 12.688], [1.099, -4.0, 12.677], [-4.797, -6.659, 12.685], [1.114, -12.007, 12.73], [1.101, -9.343, 12.74], [1.098, -6.674, 12.704], [-1.114, -9.336, 12.729], [-1.108, -6.68, 12.691], [-1.098, -4.004, 12.683], [-1.098, -1.33, 12.708], [4.803, -6.665, 12.737], [-0.0, -10.672, 12.493], [-0.005, -8.011, 12.483], [-0.002, -5.342, 12.471], [0.004, -2.663, 12.471], [0.005, 0.007, 12.483], [2.903, -5.319, 13.771], [-3.011, -7.985, 13.781], [-2.899, -5.355, 13.786], [-2.908, -2.684, 13.777], [2.949, -8.002, 13.766], [2.495, -18.511, 15.929], [2.975, -21.332, 15.947], [-0.413, -14.47, 16.039], [0.022, -17.328, 16.051], [0.461, -20.191, 16.059], [0.985, -23.094, 16.029], [-2.451, -16.149, 15.926], [-1.993, -19.023, 15.922], [-1.427, -22.026, 16.015], [4.973, -19.578, 16.036], [-4.426, -17.974, 15.995], [2.03, -15.634, 15.904], [1.614, -17.094, 18.092], [2.096, -20.002, 18.105], [4.538, -21.116, 18.146], [-0.863, -15.99, 18.173], [-0.379, -18.88, 18.177], [0.116, -21.794, 18.164], [2.596, -22.884, 18.105], [-2.82, -17.74, 18.081], [-2.34, -20.632, 18.072], [4.038, -18.221, 18.126], [0.611, -24.665, 18.142], [1.124, -14.214, 18.109], [2.496, -18.445, 20.388], [2.988, -21.335, 20.388], [-0.456, -14.443, 20.388], [0.036, -17.333, 20.388], [0.528, -20.223, 20.388], [1.02, -23.114, 20.388], [-2.425, -16.221, 20.388], [-1.933, -19.112, 20.388], [-1.44, -22.002, 20.388], [4.956, -19.556, 20.388], [-4.393, -18.0, 20.388], [2.004, -15.555, 20.388], [1.512, -17.111, 22.613], [2.004, -20.001, 22.613], [4.464, -21.113, 22.613], [-0.948, -15.999, 22.613], [-0.456, -18.89, 22.613], [0.036, -21.78, 22.613], [2.496, -22.891, 22.613], [-2.917, -17.778, 22.613], [-2.425, -20.668, 22.613], [3.972, -18.223, 22.613], [0.528, -24.67, 22.613], [1.02, -14.221, 22.613]]}, "structure_relaxed_by_DFT": {"cell_angstrom": [[-5.905, -5.336, 0.0], [5.905, -8.004, 0.0], [0.0, 0.0, 28.113]], "elements": ["O", "O", "O", "O", "O", "Si", "Si", "Si", "Si", "Si", "O", "O", "O", "O", "O", "O", "O", "O", "O", "O", "Si", "Si", "Si", "Si", "Si", "O", "O", "O", "O", "O", "O", "O", "O", "O", "O", "Si", "Si", "Si", "Si", "Si", "O", "O", "O", "O", "O", "O", "O", "O", "O", "O", "Si", "Si", "Si", "Si", "Si", "O", "O", "O", "O", "O", "O", "O", "O", "O", "O", "Si", "Si", "Si", "Si", "Si", "O", "O", "O", "O", "O", "O", "O", "O", "O", "O", "Si", "Si", "Si", "Si", "Si", "O", "O", "O", "O", "O", "Re", "Re", "Re", "Re", "Re", "Re", "Re", "Re", "Re", "Re", "Re", "Re", "Re", "Re", "Re", "Re", "Re", "Re", "Re", "Re", "Re", "Re", "Re", "Re", "Re", "Re", "Re", "Re", "Re", "Re", "Re", "Re", "Re", "Re", "Re", "Re", "Re", "Re", "Re", "Re", "Re", "Re", "Re", "Re", "Re", "Re", "Re", "Re"], "positions_angstrom": [[2.952, -5.339, 5.5], [-2.952, -8.007, 5.5], [-2.952, -5.339, 5.5], [-2.952, -2.671, 5.5], [2.952, -8.007, 5.5], [2.953, -4.005, 6.499], [-2.952, -6.673, 6.499], [-2.952, -4.005, 6.499], [2.953, -9.341, 6.499], [2.953, -6.673, 6.499], [1.089, -4.004, 6.539], [-4.816, -6.672, 6.539], [1.089, -12.008, 6.539], [1.089, -9.34, 6.539], [1.089, -6.672, 6.539], [-1.088, -9.34, 6.538], [-1.088, -6.672, 6.538], [-1.088, -4.004, 6.538], [-1.088, -1.336, 6.538], [4.817, -6.672, 6.538], [0.0, -10.674, 6.781], [0.0, -8.006, 6.781], [0.0, -5.338, 6.781], [0.0, -2.67, 6.781], [0.0, -0.002, 6.781], [2.953, -5.337, 7.809], [-2.952, -8.004, 7.809], [-2.952, -5.337, 7.809], [-2.952, -2.669, 7.809], [2.953, -8.004, 7.809], [-0.0, -10.672, 8.478], [-0.0, -8.004, 8.478], [-0.0, -5.336, 8.478], [-0.0, -2.668, 8.478], [-0.0, -0.001, 8.478], [0.0, -9.338, 9.617], [0.0, -6.67, 9.617], [0.0, -4.002, 9.617], [0.0, -1.334, 9.617], [0.0, -12.006, 9.617], [-1.806, -9.338, 9.617], [-1.806, -6.67, 9.617], [-1.806, -4.002, 9.617], [4.099, -9.338, 9.617], [4.099, -6.67, 9.617], [1.806, -4.002, 9.617], [-4.099, -6.67, 9.617], [-4.099, -4.002, 9.617], [1.806, -9.338, 9.617], [1.806, -6.67, 9.617], [2.952, -5.336, 9.617], [-2.952, -8.004, 9.617], [-2.952, -5.336, 9.617], [-2.952, -2.668, 9.617], [2.952, -8.004, 9.617], [0.0, -10.668, 10.774], [0.006, -8.005, 10.766], [0.002, -5.343, 10.761], [-0.004, -2.668, 10.767], [-0.006, 0.004, 10.769], [2.948, -5.345, 11.403], [-2.951, -8.008, 11.406], [-2.945, -5.332, 11.407], [-2.948, -2.659, 11.409], [2.948, -8.004, 11.412], [2.933, -4.005, 12.578], [-2.957, -6.668, 12.579], [-2.932, -4.0, 12.587], [2.968, -9.339, 12.605], [2.944, -6.672, 12.596], [1.126, -4.012, 12.584], [-4.756, -6.67, 12.569], [1.147, -12.004, 12.598], [1.122, -9.335, 12.655], [1.106, -6.678, 12.645], [-1.143, -9.333, 12.606], [-1.142, -6.672, 12.59], [-1.124, -4.008, 12.594], [-1.113, -1.326, 12.637], [4.778, -6.666, 12.642], [0.002, -10.673, 12.59], [-0.02, -8.01, 12.55], [-0.011, -5.338, 12.539], [0.013, -2.666, 12.581], [0.022, 0.004, 12.58], [2.916, -5.325, 13.654], [-2.968, -8.002, 13.684], [-2.936, -5.342, 13.69], [-2.915, -2.682, 13.67], [2.951, -8.0, 13.666], [2.582, -18.517, 15.759], [2.992, -21.333, 15.796], [-0.421, -14.521, 15.641], [0.02, -17.29, 15.65], [0.495, -20.078, 15.701], [0.971, -23.034, 15.711], [-2.522, -16.15, 15.794], [-2.015, -18.986, 15.752], [-1.425, -21.905, 15.692], [5.028, -19.57, 15.648], [-4.42, -18.068, 15.668], [2.057, -15.692, 15.695], [1.6, -17.115, 17.79], [2.103, -19.98, 17.856], [4.567, -21.121, 17.84], [-0.866, -16.027, 17.824], [-0.377, -18.89, 17.817], [0.129, -21.76, 17.787], [2.59, -22.873, 17.915], [-2.839, -17.778, 17.887], [-2.339, -20.669, 17.846], [4.079, -18.214, 17.851], [0.619, -24.67, 17.732], [1.096, -14.238, 17.733], [2.444, -18.429, 20.08], [2.936, -21.32, 20.08], [-0.508, -14.428, 20.08], [-0.016, -17.318, 20.08], [0.476, -20.208, 20.08], [0.968, -23.098, 20.08], [-2.476, -16.206, 20.08], [-1.984, -19.096, 20.08], [-1.492, -21.987, 20.08], [4.905, -19.541, 20.08], [-4.445, -17.985, 20.08], [1.952, -15.539, 20.08], [1.46, -17.096, 22.305], [1.952, -19.986, 22.305], [4.413, -21.097, 22.305], [-1.0, -15.984, 22.305], [-0.508, -18.874, 22.305], [-0.016, -21.764, 22.305], [2.444, -22.876, 22.305], [-2.968, -17.762, 22.305], [-2.476, -20.653, 22.305], [3.921, -18.207, 22.305], [0.476, -24.655, 22.305], [0.968, -14.205, 22.305]]}, "notes_on_the_results": {"warnings": ["The film lies on a thinner slab than the surface energy is for, and wasn't tried on a thicker one."]}, "run_times": ["search of a film's placings with PET-MAD (138 atoms): 120 s on 16 vCPUs (AMD EPYC).", "r²SCAN+rVV10 relaxation of a slab, 5 runs (48 to 138 atoms): 45 to 430 s each on 16 vCPUs (AMD EPYC).", "r²SCAN+rVV10 levels of a slab (138 atoms): 72 s on 16 vCPUs (AMD EPYC)."]}